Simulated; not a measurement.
{"formula": "ScPaS4", "space_group": "C2/m", "property": "effective masses", "method": {"name": "r²SCAN+rVV10 without spin–orbit coupling or phonons, as the bare bands' conductivity masses, averaged over each edge's carriers at 300 K", "program": "The DFT code and BoltzTraP2 26.3.1"}, "notes": ["The layers lie in the bc plane.", "A carrier's mass is the harmonic mean over directions.", "The distance to the next band is the least at one k-point, among the states within 0.1 eV of the edge.", "Values are capped at 50 mₑ. A heavier mass is only rough, and the interpolation's noise can make it far too light.", "In reality an actinide's 5f bands are much changed by spin–orbit coupling and by correlation, which are left out, so the figures for any edge that is made of them are only a rough guide.", "Coordinates of k are in the reciprocal axes of the conventional cell.", "The remaining notes are on the crystal's structure and ground state.", "Few compounds of Pa have been made, so a missing competing phase is likelier than usual.", "The gap in r²SCAN+rVV10 is typically 20 to 30% too narrow, by our tests.", "With spin–orbit coupling a gap in r²SCAN+rVV10 is usually too narrow, so it needn't be nearer the real one than the gap without."], "caution": "Some of these results are doubtful; see the notes after them.", "values": {"electron_mass_mₑ": 3.8, "electron_masses_by_direction_mₑ": {"along b": 2.0, "along c": 3.8, "normal to the bc plane": "over 50"}, "electron_mass_within_layers_mₑ": 2.6, "electron_density_of_states_mass_mₑ": 6.7, "effective_density_of_conduction_states_at_300_K_per_cm3": 4.3e+20, "conduction_bottom_at": "zone-boundary point k = (0, 0, 0.5)", "distance_to_the_next_conduction_band_eV": 0.06, "hole_mass_mₑ": 0.93, "hole_masses_by_direction_mₑ": {"at 7° from the normal to the ab plane": 0.52, "along b": 0.96, "at 7° from a": 3.7}, "hole_mass_within_layers_mₑ": 0.84, "hole_density_of_states_mass_mₑ": 1.4, "effective_density_of_valence_states_at_300_K_per_cm3": 4e+19, "valence_top_at": "zone-boundary point k = (1, 0, −0.5)", "distance_to_the_next_valence_band_eV": 0.76}, "structure": {"cell": {"a": 13.395, "b": 3.932, "c": 6.573, "beta": 119.72}, "sites": [["Sc", "2a", 0, 0, 0], ["Pa", "2d", 0, 0.5, 0.5], ["S", "4i", 0.1211, 0, 0.7923], ["S", "4i", 0.384, 0, 0.7198]], "relaxed_in": "r²SCAN+rVV10", "starting_structure": "a calculated one from the Alexandria database"}, "ground_state": {"method": "r²SCAN+rVV10", "program": "dft", "energy_above_hull_meV_per_atom": 54, "magnetic_order": "none"}, "notes_on_the_results": {"notes": ["Electrons, whose edge lies at the zone-boundary point k = (0, 0, 0.5): 1.96 mₑ along b, 3.84 along c and 63 normal to the bc plane, with a harmonic mean of 3.82. Within the layers the mass runs from 1.96 mₑ along b to 3.84 along c, with a harmonic mean of 2.60. Their density-of-states mass, with all bands and valleys, is 6.69 mₑ. At the edge's own wavevector, the next band lies 0.29 eV higher. Among the states within 0.1 eV of the edge, that vertical distance falls to about 0.06 eV.", "HSE06 puts the conduction bottom at zone-boundary point k = (1, 0, −0.5), so the electrons' masses may differ from these."], "on_the_method": {"known_error": "We have no test on bands as narrow as its electrons', whose masses depend strongly on the functional, and whose real carriers often hop as small polarons."}}, "run_times": {"this_property": ["r²SCAN+rVV10 single point with band energies (6 atoms, 60 k-points, bands at 112 k-points): 20 s on 4 vCPUs (Intel Xeon).", "r²SCAN+rVV10 single point with band energies, 4 runs (6 atoms, 60 k-points): from 5 s (bands at 257 k-points) to 8 s (bands at 291 k-points) on 16 vCPUs, summing to 27 s.", "BoltzTraP2, band interpolation and Boltzmann transport (6 atoms, 5 bands, 624 irreducible k-points): 8 s on 4 vCPUs (Intel Xeon).", "Together these used 9.1 vCPU-minutes."]}}